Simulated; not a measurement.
{"formula": "Ta4Nb2Au3C3", "space_group": "C2/c", "property": "plasma frequency and Fermi velocity", "method": {"name": "r²SCAN", "program": "The DFT code and BoltzTraP2 26.3.1", "known_error": "In our tests on 28 metals, its plasma frequencies missed the measured ones by 13% in the median and were mostly too high, most of all in the magnets Fe and FeSn, at 1.7 and 2.6 times the measured."}, "notes": ["BoltzTraP2 interpolated the bands from 9434 irreducible k-points. The sums over the Fermi surface are at 300 K, without spin–orbit coupling. The plasma frequency is Drude's, unscreened. All electrons are taken to have one mean free path λ, which isn't calculated. Correlations that make electrons heavier are left out."], "values": {"plasma_frequency_eV": 5.05, "rms_fermi_velocity_1e5_m_per_s": 5.48, "resistivity_times_mean_free_path_1e-16_ohm_m2": 11.1, "lowest_plasma_frequency_eV": 4.46, "highest_plasma_frequency_eV": 5.33, "resistivity_times_mean_free_path_along_best_axis_1e-16_ohm_m2": 9.91, "resistivity_times_mean_free_path_along_worst_axis_1e-16_ohm_m2": 14.6}, "structure": {"cell": {"a": 9.442, "b": 5.454, "c": 14.16, "beta": 102.84}, "sites": [["Ta", "8f", 0.1119, 0.085, 0.086], ["Ta", "8f", 0.2221, 0.0824, 0.414], ["Nb", "8f", 0.0534, 0.4175, 0.913], ["Au", "4e", 0, 0.9242, 0.25], ["Au", "8f", 0.1705, 0.413, 0.2503], ["C", "4c", 0.25, 0.25, 0], ["C", "8f", 0.0844, 0.247, 0.5]], "relaxed_in": "r²SCAN", "starting_structure": "a calculated one from the Open Quantum Materials Database"}, "ground_state": {"method": "r²SCAN", "program": "dft", "energy_above_hull_meV_per_atom": 25, "magnetic_order": "none"}, "notes_on_the_results": {"notes": ["The plasma frequency is 5.33 eV at 3° from a, 5.31 along b and 4.46 at 3° from the normal to the ab plane, with a root mean square of 5.05. On their own k-mesh, these sums have 0.48 states per eV and atom at the Fermi level.", "The resistivity times λ is 9.91 × 10⁻¹⁶ Ω m² at 2° from a, 9.97 along b and 14.6 at 2° from the normal to the ab plane, with a harmonic mean of 11.1."]}, "run_times": {"this_property": ["r²SCAN single point with band energies, 27 runs (24 atoms, 147 k-points): from 15 s (bands at 64 k-points) to 4.2 min (bands at 786 k-points) on 16 vCPUs, summing to 51 min.", "BoltzTraP2, band interpolation and Boltzmann transport, 4 runs (24 atoms, 11 bands): from 3 s (64 irreducible k-points) to 11 s (1,214 irreducible k-points) on 4 vCPUs (AMD EPYC), summing to 25 s.", "BoltzTraP2, band interpolation and Boltzmann transport, 2 runs (24 atoms, 11 bands): 38 s (3,472 irreducible k-points) and 4.5 min (9,434 irreducible k-points) on 32 vCPUs (Intel Xeon).", "Together these used 16 vCPU-hours."]}}